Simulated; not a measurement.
{"formula": "ScZrZn2", "space_group": "Cmcm", "property": "relaxed structure and formation energy", "method": {"name": "r²SCAN", "program": "dft", "known_error": "On alloys and other crystals with few anions or none in our tests, it missed measured formation enthalpies by 0.05 eV per atom and volumes by 1.5% on average. Its competing phases and elements may have used any of our builds. Put on one zero, their energies agreed within 0.13 meV per atom in nine of ten, but about one magnetic run in fifty ended in another state."}, "notes": ["A learned potential took the relaxation's first steps, and DFT finished it. No distortion of lower symmetry was looked for, except any that an order of spins or orbitals brings, so the crystal may be unstable against one.", "The hull is built from a list of measured and predicted phases of these elements, in the same method. Most of those were relaxed by a learned potential and then loosely by DFT, which in a few left the potential's cell as it was.", "In our tests the cohesive energies of 22 transition metals missed by 0.4 eV per atom on average, and a compound carries its elements' errors in proportion.", "The states at the Fermi level are averaged over about 0.1 eV.", "The formation energy is relative to hcp Sc (ferromagnetic in r²SCAN, unlike the real metal; the moments lower that metal by about 40 meV per Sc atom), ω-Zr (lower in r²SCAN than its usual form) and hcp Zn."], "caution": "Some of these results are doubtful; see the notes after them.", "structure": {"cell": {"a": 6.674, "b": 9.411, "c": 4.688}, "sites": [["Sc", "4c", 0, 0.1255, 0.25], ["Zr", "4c", 0, 0.6235, 0.25], ["Zn", "8g", 0.2448, 0.8747, 0.25]], "relaxed_in": "r²SCAN", "before_relaxation": {"source": "a calculated one from the Open Quantum Materials Database", "space_group": "Cmcm", "cell": {"a": 6.64, "b": 9.48, "c": 4.712}, "sites": [["Sc", "4c", 0, 0.1236, 0.25], ["Zr", "4c", 0, 0.6273, 0.25], ["Zn", "8g", 0.2497, 0.8765, 0.25]]}}, "values": {"formation_energy_eV_per_atom": -0.349, "energy_above_hull_meV_per_atom": 16, "cohesive_energy_eV_per_atom": 3.51, "band_gap_eV": 0.0, "states_at_fermi_level_per_eV_per_atom": 0.63, "unenhanced_sommerfeld_coefficient_mJ_per_K2_per_mol_of_atoms": 1.48, "density_g_per_cm3": 6.02, "volume_Å3_per_atom": 18.4, "magnetic_order": "antiferromagnetic", "kind_of_order_is_decided_in_this_method": false, "net_moment_μB_per_formula_unit": 0.0, "dimensions_of_bonding": 3, "is_polar": false, "nearest_neighbours_Å": {"Sc–Zn": 2.86, "Zr–Zn": 2.87}, "neighbours": {"Sc": "8 Zn (4 at 2.86, 2 at 2.87 and 2 at 2.90 Å), 4 Zr (2 at 3.33 and 2 at 3.34 Å) and 2 Sc at 3.33 Å", "Zr": "8 Zn (2 at 2.87 and 6 at 2.90 Å), 2 Zr at 3.30 Å and 4 Sc (2 at 3.33 and 2 at 3.34 Å)", "Zn": "4 Sc (2 at 2.86, 1 at 2.87 and 1 at 2.90 Å), 4 Zr (1 at 2.87 and 3 at 2.90 Å) and 6 Zn (1 at 3.27, 4 at 3.32 and 1 at 3.41 Å)"}, "lowest_mixture_of_other_formulas": [{"formula": "ScZn", "space_group": "Pm-3m", "share_of_atoms": 0.5, "formation_energy_eV_per_atom": -0.407, "structure_is_from": "the Materials Project"}, {"formula": "ZrZn", "space_group": "Pm-3m", "share_of_atoms": 0.5, "formation_energy_eV_per_atom": -0.322, "structure_is_from": "the Materials Project"}], "energy_above_that_mixture_meV_per_atom": 16}, "notes_on_the_results": {"notes": ["Another structure of this formula, one from Alexandria in space group P4/mmm, lies 8 meV per atom below the crystal. That structure has a formation energy of −0.357 eV per atom and 18.4 Å³ per atom, and is listed with 4 atoms in its primitive cell. On its own mesh of k-points, that structure's gap is zero in r²SCAN.", "The magnetic order is undecided, since the lowest states are too close to rank with confidence. Only some starts reach its moments, and DFT often gives such a metal moments that the real one lacks, so this one's may not be real."]}, "run_times": {"relaxation_and_ground_state": ["The learned potential PET-MAD, first guess at the structure, which DFT may not use (8 atoms): 9 s on 4 vCPUs (AMD EPYC).", "r²SCAN single point, 9 runs (8 atoms): from 7 s (252 k-points, light settings) to 21 s (648 k-points) on 4 vCPUs (AMD EPYC), summing to 1.9 min.", "r²SCAN single point, 8 runs (16 atoms, spin-polarised): from 15 s (108 k-points, light settings) to 27 s (126 k-points, light settings) on 16 vCPUs (AMD EPYC), summing to 2.7 min.", "r²SCAN relaxation, 3 runs: from 8 s (8 atoms, 240 k-points, 6 steps) to 83 s (16 atoms, 324 k-points, spin-polarised, 5 steps) on 16 vCPUs (AMD EPYC), summing to 1.8 min.", "r²SCAN single point with band energies (16 atoms, 324 k-points, bands at 162 k-points, spin-polarised): 42 s on 16 vCPUs (AMD EPYC).", "Together these used 91 vCPU-minutes."]}}